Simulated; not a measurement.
{"formula": "Fr2NpI6", "space_group": "Fm-3m", "property": "magnetic ground state among collinear orders", "method": {"name": "r²SCAN+U (U = 1 eV on Np)", "program": "dft", "known_error": "Our tests don't give its error for the magnetic order of a compound of Np or Pu, and it can choose the wrong order, or give one to a crystal that really has none."}, "notes": ["The moments are spins alone, and a site's is that within a sphere whose radius is about 0.4 of its atom's shortest bond.", "The values with spin–orbit coupling rest on a further run, with no atom moved and the spins started along c. All the others leave it out. A small change in an actinide's spin doesn't show that the coupling matters little.", "Nearly all the compounds of Fr from which the hull is built are copies of like elements' compounds, so a missing competing phase is likelier than usual.", "The moments on neptunium are the spins alone, without the orbital moment, which opposes the spin and is usually as large or larger. The real moments on neptunium, and their order, may be quite different, or they may vanish.", "With spin–orbit coupling a gap in r²SCAN+U is usually too narrow, so it needn't be nearer the real one than the gap without."], "caution": "Some of these results are doubtful; see the notes after them.", "values": {"magnetic_order": "antiferromagnetic", "kind_of_order_is_decided_in_this_method": true, "net_moment_μB_per_formula_unit": 0.0, "site_moments_μB": {"Np": [3.17, -3.17], "I": [0.04, -0.04]}, "with_spin_orbit": {"sizes_of_spin_moments_μB": {"Np": 3.02}}, "without_it_on_the_same_k_points": {"sizes_of_spin_moments_μB": {"Np": 3.18}}, "list_of_orders": [{"order": "the ground state's order (spins opposed in 2/3 of the Np–Np pairs at 8.56 Å)", "energy_meV_per_magnetic_atom": -2.1}, {"order": "spins opposed in half of the Np–Np pairs at 8.56 Å", "energy_meV_per_magnetic_atom": -1.5}, {"order": "parallel spins", "energy_meV_per_magnetic_atom": 0}]}, "structure": {"cell": {"a": 12.104}, "sites": [["Fr", "8c", 0.25, 0.25, 0.25], ["Np", "4a", 0, 0, 0], ["I", "24e", 0.2482, 0, 0]], "relaxed_in": "r²SCAN+U (U = 1 eV on Np)", "starting_structure": "a guess, made by putting other elements into another crystal's structure, with its cell estimated from like compounds, by learned potentials and a fit to DFT's volumes"}, "ground_state": {"method": "r²SCAN+U", "program": "dft", "energy_above_hull_meV_per_atom": 0}, "notes_on_the_results": {"notes": ["By their coarse meshes of k-points, the list's energies can be several meV off.", "Spins are opposed in 2/3 of the Np–Np pairs at 8.56 Å and in none at 12.10 Å. The spins form alternating (100) layers, 6.1 Å apart. With its spins parallel, the net moment is 3.00 μB per formula unit, which counts the spin outside the spheres too.", "This is the lowest state found from three collinear starts. The list's distances and energies, per Np, are from rougher runs with fewer k-points, on the structure relaxed from parallel spins. With the full k-points, and relaxed only where that promised a gain, this state lies 2.0 meV per Np below parallel spins. Relaxing this order promised next to no gain, so its structure is the one to which the parallel start relaxed.", "The electrons with a U may settle in several states, and this is the lowest that a search found in this cell.", "The ground state's band edges weren't searched for again with spin–orbit coupling, so its gap with that may be too wide."]}}